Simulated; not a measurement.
{"formula": "YNb2Mn9", "space_group": "C2/m", "property": "magnetic moments under pressure", "method": {"name": "r²SCAN, from cells of slightly less and more volume with the shape and atoms relaxed, at 0 K", "program": "dft", "known_error": "In our tests of r²SCAN on three strongly magnetic metals, the net moment's fall with pressure was within 12% of the measured one in two of them, but three times too small in YFe₂, and in 29 crystals whose d ln m/d ln V was 1 or more, another meta-GGA found no magnetic order in half, and typically differed by a factor of two in the rest."}, "notes": ["r²SCAN can give V, Cr or Mn moments that are too large, or that the real metal lacks, and may then make it far too soft. In one test, on ten metals in which a third or more of the atoms were of those elements and had at least 1 μB, three bulk moduli were 24 to 43% below the measured ones, and the rest within 18%.", "The remaining notes are on the crystal's structure and ground state.", "r²SCAN can give a metal moments that are too large, or that the real one lacks, and can choose the wrong order.", "r²SCAN's large moments on Mn made several metals' volumes over 5% too large in our tests."], "structure": {"cell": {"a": 8.852, "b": 5.183, "c": 8.761, "beta": 109.98}, "sites": [["Y", "2a", 0, 0, 0], ["Nb", "4i", 0.1295, 0, 0.4289], ["Mn", "2d", 0, 0.5, 0.5], ["Mn", "4i", 0.3373, 0, 0.0122], ["Mn", "4i", 0.4058, 0, 0.731], ["Mn", "8j", 0.1705, 0.2476, 0.7405]], "relaxed_in": "r²SCAN", "starting_structure": "a calculated one from the Alexandria database"}, "values": {"log_moment_slope_with_log_volume": 1.21, "hydrostatic_bulk_modulus_GPa": 80.8}, "ground_state": {"method": "r²SCAN", "program": "dft", "energy_above_hull_meV_per_atom": 50, "magnetic_order": "antiferromagnetic"}, "notes_on_the_results": {"notes": ["With 2% less and more volume (steps of 0.02 in ln V), and the shape and atoms relaxed, in the same magnetic order, the pressure changes by +1.67 and −1.56 GPa, which is a bulk modulus of 80.8 GPa. Each 1% of volume changes a by 0.32%, b by 0.34% and c by 0.32%, and the angles too.", "The integral of the spin density's size, which is 2.74 μB per atom, changes by −2.49% when squeezed and by +2.34% when stretched, so d ln m/d ln V is 1.21.", "The remaining notes are on the crystal's structure and ground state.", "The crystal's relaxation began in space group R-3m with 12 atoms in the primitive cell, and didn't keep that symmetry."]}, "run_times": {"this_property": ["r²SCAN relaxation in a fixed cell, 7 runs (24 atoms, 240 k-points, spin-polarised): from 2.4 min (1 step) to 7.3 min (5 steps) on 16 vCPUs (Intel Xeon), summing to 33 min."]}}